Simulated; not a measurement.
{"property": "how strain changes a hop's barrier", "host": "anatase TiO2", "formula": "TiO2", "defect": "an interstitial F", "symbol": "F_i", "method": "Plane-wave PAW DFT, in a supercell of 162 sites with one k-point away from Γ, Gaussian smearing of 0.01 eV and no symmetry, at 0 K and without vibrations, dispersion or spin–orbit coupling. The starts are the lowest form and the highest saddle of the lowest path for long-range travel that a search with elastic bands had found in r²SCAN, without strain and with an older build. r²SCAN relaxed the atoms to 0.005 eV/Å without strain, and to 0.01 at each strain of the series. The saddle, to twice those forces, came from a minimum-mode search that tested its curvature and order once but not its ends, and was mostly followed by relaxations across that mode and our own Newton steps along it. HSE06 and PBEsol each moved the atoms again, without strain. Each method has its own lattice and elastic constants, and its cutoff's middle is 570 eV in r²SCAN, 510 eV in HSE06 and 510 eV in PBEsol. Each relaxed cell was searched for lower electronic states. A strained one starts from the unstrained structure and magnetic order, so another form may come lower under strain. Dipoles come from the stress less the perfect supercell's, averaged over the defect's own symmetry. Charged formation energies have Kumagai and Oba's correction, with r²SCAN's static permittivity and its slope in the strain. Their dipoles take the band edge's own slope, in place of the program's estimated offset. A barrier is a plain difference of energies.", "known_error": "This kind missed its check against measurements. The main methods missed five measured migration volumes, all small, by 93% of their mean size on average. Only one was in a host with a gap, germanium, where r²SCAN has the right sign but over twice the size. No saddle's anisotropy was checked. A migration volume can depend on the supercell's size, mostly in oxides and Ge. In r²SCAN a larger supercell changed 13 of 77 migration volumes by over 10% and 0.5 Å³, with a median of 19% among those. Ten of them were among the 32 in oxides, and two among the five in Ge.", "definitions": "Strain and stress are positive in tension. The conventional cell's a lies along x and its b in the plane of x and y, and tensors are listed as xx, yy, zz, yz, xz and xy. The elastic dipole is minus the formation energy's slope in the strain, with the atoms' chemical potentials fixed. The relaxation volume is that energy's slope in the pressure, where 1 Å³ is 6.24 meV/GPa. It's the crystal's change of volume at a fixed number of sites. An atom's listed neighbours are only its nearest, and may leave out bonds that are over about a tenth longer. A charged defect's values depend on where its electrons go, and have the Fermi level tied to the valence band's top unless they name the conduction band. Where a strain splits either edge, dipoles and slopes take its mean. The barrier is the saddle's energy over the lowest form's, which needn't lie beside it, and leaves out the defect's formation. The migration dipole is the saddle's less the mean over the lowest form's orientations, and a positive migration volume means that pressure raises the barrier. Under biaxial strain the crystal is a film on the named plane with a free face, and under uniaxial stress a bar along the named direction with free sides, both by linear elasticity. Slopes are for the printed orientation under each equivalent plane or direction. The series takes at each sign the one that lowers the energy most, as if the defect could turn, and does so for the form and the saddle separately, so it gives the easiest copy of this hop, which needn't be enough for long-range travel. The barrier's slopes hold only while a strain splits the lowest form's orientations by less than kT.", "notes": ["This host's static permittivity grows quickly under tension, and its inverse is extrapolated linearly, so charged states' values there are less sure.", "In its lowest form the added F has taken a site of O, and the lattice nearby has made room for the O that it ousted.", "Another form lay within 0.15 eV of the lowest, and could fall below it under strain.", "This charge needn't be the stable one at a given Fermi level.", "Without strain, one such path runs only within one plane, or any equivalent one, and the search found none as low that spreads further.", "In r²SCAN the search for lower electronic states lowered the saddle by 0.24 eV, and the values are for that lower state.", "The series has no value for the saddle at a biaxial strain of -2%, since its run didn't finish."], "host_crystal": {"space_group": "I4_1/amd", "a_b_c_Å": {"r²SCAN": [3.777, 3.777, 9.581], "HSE06": [3.759, 3.759, 9.586], "PBEsol": [3.77, 3.77, 9.553]}, "volume_per_atom_Å3": {"r²SCAN": 11.39, "HSE06": 11.29, "PBEsol": 11.31}, "bulk_modulus_GPa": {"r²SCAN": 189, "HSE06": 201, "PBEsol": 181}, "elastic_constants_in_r²SCAN_GPa": {"C11": 363, "C12": 159, "C13": 152, "C33": 209, "C44": 51, "C66": 65}, "band_gap_eV": {"r²SCAN": 2.52, "HSE06": 3.71, "PBEsol": 2.1}, "gap_under_pressure_meV_per_GPa": {"r²SCAN": -3.4, "HSE06": -1.3, "PBEsol": -7.5}}, "lowest_form": {"charge": 1, "net_spin_μB": 0, "structure_in_r²SCAN": {"point_group_within_0.1_Å": "1", "in_words": "One F has 3 Ti at 2.05 to 2.17 Å and 2 O at 2.44 to 2.46 Å, and lies 0.24 Å from a site of O, which in the perfect crystal has 3 neighbours at a mean 1.95 Å. One O has 1 O at 1.45 Å and 3 Ti at 2.10 to 2.12 Å, and lies 0.75 Å from a site of O, which in the perfect crystal has 3 neighbours at a mean 1.95 Å. One O has 1 O at 1.45 Å, and lies 0.70 Å from a site of O, which in the perfect crystal has 3 neighbours at a mean 1.95 Å.", "nearest_atoms_Å": ["O -1.37 0.72 0.28", "O 0.08 0.68 0.23", "F 1.29 -1.41 -0.51", "Ti 3.30 -1.17 -0.14", "Ti -0.77 -1.24 -0.15", "Ti -0.62 0.71 2.26", "Ti -0.63 2.66 -0.17", "Ti 1.28 -1.17 -2.67", "O 3.13 -1.16 -2.10", "O -0.58 -1.11 -2.07"]}, "Bader_charges_and_volumes_in_r²SCAN": "F -0.77 e and 12.0 Å³; O -0.62 e and 10.3 Å³; O -0.61 e and 10.7 Å³; the perfect host's O -1.19 e and 13.6 Å³; the perfect host's Ti +2.37 e and 6.9 Å³", "elastic_dipole_eV": {"r²SCAN": [6.3, 4.9, 6.4, -0.2, 0.2, 0.2], "HSE06": [7.0, 5.3, 6.7, -0.2, 0.3, 0.2], "PBEsol": [6.1, 4.8, 6.2, -0.1, 0.2, 0.2]}, "relaxation_volume_Å3": {"r²SCAN": 5.2, "HSE06": 5.2, "PBEsol": 5.3}, "relaxation_volume_with_the_Fermi_level_at_the_conduction_band_Å3": {"r²SCAN": 4.6, "HSE06": 5.0, "PBEsol": 4.1}}, "saddle": {"charge": 1, "net_spin_μB": 0, "structure_in_r²SCAN": {"point_group_within_0.1_Å": "1", "in_words": "One F lies between the sites, with 1 O at 1.72 Å and 1 Ti at 2.01 Å. The host's other largest moves are O by 0.51 Å and O by 0.39 Å. The largest moments, in μB, are -0.32 on O and 0.26 on O.", "nearest_atoms_Å": ["F 0.00 0.00 0.00", "O 0.55 -1.62 0.22", "Ti -1.60 -1.20 -0.13", "O -1.84 0.84 -0.56"]}, "Bader_charges_and_volumes_in_r²SCAN": "F -0.45 e and 10.1 Å³", "elastic_dipole_eV": {"r²SCAN": [8.6, 6.6, 6.3, -0.1, 0.1, -0.9], "HSE06": [10.2, 7.7, 7.0, -0.1, 0.1, -1.0], "PBEsol": [7.1, 6.5, 5.9, -0.1, 0.1, -0.7]}, "relaxation_volume_Å3": {"r²SCAN": 5.7, "HSE06": 6.2, "PBEsol": 5.5}, "relaxation_volume_with_the_Fermi_level_at_the_conduction_band_Å3": {"r²SCAN": 5.2, "HSE06": 6.0, "PBEsol": 4.3}}, "hop": {"largest_moves_between_its_ends": "F by (0.7, -0.7, 1.4) Å", "barrier_eV": {"r²SCAN": 2.57, "HSE06": 2.96, "PBEsol": 2.44}, "migration_dipole_eV": {"r²SCAN": [3.0, 1.0, -0.1, -0.1, 0.1, -0.9], "HSE06": [4.0, 1.5, 0.3, -0.1, 0.1, -1.0], "PBEsol": [1.7, 1.0, -0.2, -0.1, 0.1, -0.7]}, "migration_volume_Å3": {"r²SCAN": 0.6, "HSE06": 1.0, "PBEsol": 0.2}, "slopes_of_the_barrier": {"meV_per_%_of_biaxial_strain": {"(0 0 1)": {"r²SCAN": -41, "HSE06": -51, "PBEsol": -31}}, "meV_per_%_of_strain_under_uniaxial_stress": {"[1 0 0]": {"r²SCAN": -28, "HSE06": -35, "PBEsol": -17}, "[0 1 0]": {"r²SCAN": -5, "HSE06": -5, "PBEsol": -9}}}, "classical_rates_with_an_assumed_prefactor_of_1e13_per_s": {"at_400_°C": {"log10_of_hops_per_s": {"r²SCAN": -6.2, "HSE06": -9.2, "PBEsol": -5.3}, "factor_at_1_GPa_of_pressure": {"r²SCAN": 0.94, "HSE06": 0.9, "PBEsol": 0.98}, "range_of_the_methods_in_decades": 3.9}}}, "agreement_of_the_methods": "Each of the defect's volumes and slopes has 3 methods. Of the 8 that aren't close to zero, they agree on every sign, and their range is a median 34% of the largest size.", "series_in_r²SCAN": {"hydrostatic_pressure": {"volume_change_%": [-1.5, 0.0, 1.5], "pressure_GPa": [2.9, 0.0, -2.78], "lowest_form": {"mean_distance_from_F_to_its_3_nearest_Ti_Å": [2.096, 2.107, 2.119]}, "saddle": {"mean_distance_from_F_to_its_1_nearest_O_Å": [1.726, 1.722, 1.72]}, "barrier_eV": [2.576, 2.567, 2.557]}, "biaxial_strain_on_(0 0 1)": {"strain_%": [-2.0, -1.0, 0.0, 1.0, 2.0], "stress_GPa": [-5.89, -2.97, 0.0, 3.04, 6.17], "volume_change_per_unit_strain": 0.54, "lowest_form": {"mean_distance_from_F_to_its_3_nearest_Ti_Å": [2.094, 2.099, 2.107, 2.117, 2.128]}, "saddle": {"mean_distance_from_F_to_its_1_nearest_O_Å": [null, 1.744, 1.722, 1.725, 1.73]}, "barrier_eV": [null, 2.606, 2.567, 2.528, 2.493]}, "uniaxial_stress_along_[1 0 0]_unless_another_is_named": {"strain_%": [-1.0, 0.0, 1.0], "stress_GPa": [-2.46, 0.0, 2.42], "volume_change_per_unit_strain": 0.22, "lowest_form": {"direction": ["[0 1 0]", null, "[1 0 0]"], "mean_distance_from_F_to_its_3_nearest_Ti_Å": [2.107, 2.107, 2.115]}, "saddle": {"direction": ["[0 1 0]", null, "[1 0 0]"], "mean_distance_from_F_to_its_1_nearest_O_Å": [1.725, 1.722, 1.724]}, "barrier_eV": [2.579, 2.567, 2.547]}}, "run_times": ["r²SCAN relaxation and search for lower states of the perfect supercell, in the DFT code (162 atoms): 199 s on 8 vCPUs (AMD EPYC).", "r²SCAN relaxation and search for lower states, in the DFT code (163 atoms): 349 s on 8 vCPUs (AMD EPYC).", "r²SCAN relaxations and searches for lower states under strain of the perfect supercell, in the DFT code, 4 runs (162 atoms): 384 to 749 s each on 8 vCPUs (AMD EPYC).", "r²SCAN relaxations and searches for lower states under strain, in the DFT code (163 atoms): 2,111 s on 8 vCPUs (AMD EPYC).", "r²SCAN saddle search and search for lower states, in the DFT code (163 atoms): 5,797 s on 8 vCPUs (AMD EPYC).", "r²SCAN saddle searches and searches for lower states under strain, in the DFT code (163 atoms): 33,990 s on 8 vCPUs (AMD EPYC).", "HSE06 relaxation and search for lower states of the perfect supercell, in the DFT code (162 atoms): 39 s on one H200.", "HSE06 relaxation and search for lower states, in the DFT code (163 atoms): 41 s on one H200.", "HSE06 saddle search and search for lower states, in the DFT code (163 atoms): 309 s on one H200.", "PBEsol relaxation and search for lower states of the perfect supercell, in the DFT code (162 atoms): 100 s on 8 vCPUs (AMD EPYC).", "PBEsol relaxation and search for lower states, in the DFT code (163 atoms): 135 s on 8 vCPUs (AMD EPYC).", "PBEsol saddle search and search for lower states, in the DFT code (163 atoms): 3,074 s on 8 vCPUs (AMD EPYC)."]}